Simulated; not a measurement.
{"film": "PtSi", "face": "PtSi(011)", "precursor": "Pt(MeCp)(CH3)3", "co_reactants": ["Si2Cl6", "H2"], "abbreviations": {"MeCpH": "1-methylcyclopentadiene, C6H8", "MeCp": "methylcyclopentadienyl, C6H7"}, "about": "A calculated cycle of thermal atomic layer deposition (ALD), in growth on one face of the film itself, so it says nothing of nucleation on another material. Its values are calculated, and use a measurement only where they say so. The precursor and the process may never have been tried, and volatility wasn't calculated. * marks an adsorbed species, (g) a gas and (s) a solid. Formulas show which atoms are joined, and no multiple bonds.", "caveat": "In rev-vdW-DF2's tests of this slab with Cl, CO and an adatom, a finer k-mesh than the energies' moved an energy of adsorption by up to 0.02 eV (1.4%), and more held layers by 0.11 eV (9.7%), where the percentages are of those energies' mean size.", "series": ["Thermal ALD on PtSi(011) with Si2Cl6 and then H2, in which the metal's precursor changes", "Thermal ALD on PtSi(011) from Pt(MeCp)(CH3)3, in which the co-reactant changes", "Thermal ALD from Pt(MeCp)(CH3)3 and Si2Cl6 and then H2, in which the film or its face changes"], "conditions": "Pt(MeCp)(CH3)3 at 10 Pa for 2 s, then Si2Cl6 at 100 Pa for 10 s, then H2 at 100 Pa for 10 s, each followed by 5 s in vacuum.", "method": {"slab": "The slab was cut from the crystal at rev-vdW-DF2's lattice (a = 5.657, b = 3.626, c = 5.967 Å), and is 8.2 Å thick, with its lowest 50% of atoms held and Si outermost. In rev-vdW-DF2 it had the lowest surface energy of 37 endings of 9 low-index faces that aren't polar, each in its smallest cell, at chemical potentials midway between those of the film's equilibria with its two neighbouring solids.", "dft": "Plane-wave PAW DFT in our DFT code. Each adsorbed fragment and each step was calculated alone on a slab about 11 to 14 Å wide. Learned potentials proposed poses and paths, and rev-vdW-DF2 gave the structures and the adsorbates' harmonic vibrations. r²SCAN+rVV10, optB88-vdW and RPBE are single points on those. optB88-vdW is close kin to rev-vdW-DF2, so their agreement shows little. RPBE has no dispersion, and can leave a molecule unbound on those structures, which acts as a false barrier to its landing, so its kinetics means little for bulky precursors.", "network": "The steps were listed by rule: the loss of each ligand, the scissions of small fragments, chosen transfers of H and of ligands, and the ways to volatile products. A step outside that list may be faster. A metal complex or silane that any of our cycles doses is taken only in the pose in which it lands, even where a step makes it on the face. Some have a form that is lower by 0.2 to about 2 eV, so such a step can be far too slow. A larger ligand breaks down only by the one or two routes that a rough search with the learned potential PET-MAD found easiest, and takes H in one order. That choice matters: for one Ru precursor, adding other cycles' carbon fragments cut the growth 7 to 600 times, and the precursor's own deposition thousands of times.", "rates": "Harmonic transition-state theory, on the adsorbates' own modes less a saddle's lowest, with those under 50 cm⁻¹ raised to that, and ideal gases with their full entropy. There's no tunnelling, and equivalent paths count once. Diffusion and a molecule's landing in its adsorbed state are assumed to have no barrier. An atom joins or leaves a solid, with no barrier, as a bare adatom. On a flat face a lone one usually lies well above the solid, so the last ligand may leave more easily at a real step or island. A metal atom can also do so with one of the face's O, as at a kink, and in a further run with one halogen. Either can give etching, which may or may not be real. Where DFT's layers of a compound film's own elements, or of Al or Zn, gather into islands, atoms also pass straight between those and the solids, which can speed etching as well as growth, though a step's values are a lone adatom's. Other atoms first have to leave theirs.", "simulation": "Our own mean-field rate equations, with 15 sites a nm² and nothing fitted to measurements, ran from the clean face for up to 100 cycles. Residues can go on building up for thousands, so even a growth that isn't marked as still changing may later fall, or stop. By-products never return, one with a metal, Si or B but no C or H leaves no faster than its vapour pressure in that functional allows (where it isn't also a reactant, and the calculated solids and 100 Pa of O2 can make it up; RPBE's is often many powers of ten above the others', and can give false etching), and the face keeps its structure. In a cycle, residues stay on top and block the face, and a solid that their chemical potentials favour is only noted. The precursor was also run by itself, on the steps that all its cycles on this face share, and once more with its metal's carbides, nitrides, oxides and phosphides free to grow and one atomic layer of the film within reach. Any carbon of its own can also become graphite, with no barrier, in a third such run, and in no other. In those three its own O, and its N except on a nitride, are crowded as its other fragments are. No other solid has a surface of its own, so the model can miss the growth of an oxide that ends a real window. The cycles ended sooner only where they repeated exactly, or were very slow to integrate. Any others are marked as still changing if their deposit varied by over 5% plus 0.005 atoms a nm² in the last 30, unless they swing. A swing's mean can depend on the time steps. The metal and each calculated compound of the film's two elements can grow, with no barrier to nucleation or to mixing, though a bare metal atom reaches a compound only through its pure solid, and one atomic layer of the earlier film can react in each cycle, or in the whole of a reactant's run by itself. Many windows rest on that depth. Pt2Si3 is left out, as it's unstable to PtSi and Si at 300 °C in all four functionals. Si or B that nothing takes up stays adsorbed, so its dose limits itself by assumption. Bare foreign adatoms that are under 1e-20 a site name no solid, unless the face also holds islands of them, or bare carbon chains. A gas whose solids weren't calculated is assumed to have another halide's vapour pressure: PtCl2 takes PtI2's. In rev-vdW-DF2 at 300 °C, 37 pairs of one metal's like chlorides, bromides and iodides, of which at least one was under 100 Pa, differed by a mean 0.8 powers of ten (6% of the free energy of vaporisation), and Mo's and Rh's fluorides by up to 4.", "crowding": "A fragment's binding weakens as in DFT's layers of it, or of one with the same two or more atoms other than H, and steeply beyond the densest, which a small cell can make too sharp for a large ligand. Any other, and NH3, is raised by the layer's spreading pressure times its van der Waals footprint, and if it's volatile by at most its binding. Any attraction in DFT's layers is left out, unless single atoms gather into islands. A gas with a calculated vapour pressure counts as volatile above 1e-4 Pa, a sharp switch that can itself start or stop the growth. Only this cycle's own layers lend their curves, so another cycle on this face may crowd the same fragment differently. A molecule that may lie on top of the layer takes almost no room, so one that evaporates slowly can pile up past a layer. A metal complex's saddle is raised as its reactants are, and any other by the mean of its two sides. There are no hydrogen bonds between unlike species, so NH3 and H2O are hindered too much. In 5678 of our rev-vdW-DF2 calculations of a fragment or a saddle in a layer of another, made after this rule was chosen, the mean rise was 0.52 eV, and 0.80 eV by this rule, whose mean error was 0.50 eV (77% of the rises' mean size). 40% of those layers were of O, CO, Cl or F, and 75% on pure metals. A full layer can jam, since a step's products need their whole size in it, which can give a false lack of growth. Growth can be very sensitive to those sizes: making one residue 7% smaller cut one cycle's a hundredfold, and giving fragments that differ only in H their own sizes, in place of one, moved some onsets by over 200 K, in several functionals alike. The model also assumes that H crowds only H, that bare metal atoms crowd only each other, that a co-reactant's own O, N, halogen, Si, B, Al or Zn species crowd only each other (but for O beside a halide or oxide precursor), and that all the rest crowd each other. In DFT's layers those groups do crowd each other. The assumption stands in for a real layer's defects and for reactions on top of it, so the groups' amounts can add up to more than a real face holds. One further run has a single group. Where a layer was calculated in two cells, and its lone fragment binds more strongly in the wider one than in the narrower, that gain is left out, as is any smaller repulsion."}, "checks_against_measurements": ["This model missed our pass mark against published processes (70% of each outcome right, and temperatures within 50 K, better than guessing their median and 75% in order). So did an earlier version, whose cases guided its changes. It ran at its own doses, on flat faces, and is fitted to no case, but wasn't built blind to any. Growth counted, self-limited or not, at any temperature that the paper tried, unless one foreign solid stayed favoured. The figures are rev-vdW-DF2's. Its new cases are too few for a pass. Of 6 processes that grew the metal, it grew it in 3, but all of those are just old cases with one more dose. In 6 that grew an oxide or a nitride, it grew no metal, but nothing else either. For 7 precursors, its temperatures of decomposition were a mean 219 K from the published ones (42% of the absolute temperature; +162 K with its sign), or 120 K (23%; +40 K) if their carbon can become graphite, against 85 K for guessing their median. Many of the published ones are only upper bounds, and one is disputed. On the old cases, which are no test of the changes, it grew the metal in 19 of the 24 that did (RPBE in 4, and rev-vdW-DF2 in 2 if every adsorbate crowds every other), and wrongly in 3 of the 11 that didn't. It was off by 78 K (16%; +58 K) in 18 lowest reported temperatures of growth, against 47 K for guessing, and by 267 K (50%; +255 K) in 8 of decomposition, or 126 K (24%; +37 K) with graphite, against 86 K. Temperatures outside 50 to 650 °C count as those ends, and without graphite 9 of the 15 precursors didn't decompose below 650 °C. Most of the processes that grew the metal burn the ligands of Ru, Rh or Ir, and none confirms the model's growth from a chloride, or of a silicide or an aluminide.", "Against the tabulated enthalpies of 26 whole reactions of 12 precursors (halides, carbonyls and RuO₄), for each molecule of precursor, the mean absolute error was 1.57 eV (47% of the mean size) in rev-vdW-DF2, 1.59 (47%) in r²SCAN+rVV10, 1.94 (57%) in optB88-vdW and 1.76 (52%) in RPBE. Every one was too far uphill in every method, so the methods' spread doesn't show this error. VASP repeated three of them in all but RPBE, and was a further 0.05 to 0.36 eV uphill (2% to 13% of the error). In rev-vdW-DF2, 93 differences between them of over 0.3 eV (5.1 on average) were 15% off, and 95% had the right sign. So rev-vdW-DF2 missed our pass mark (0.5 eV and 15%). For 3 that burn two precursors' ligands, the mean absolute error was 5.53 eV (8.9% of the mean size) in rev-vdW-DF2, 4.46 (7.1%) in r²SCAN+rVV10, 5.67 (9.1%) in optB88-vdW and 4.88 (7.8%) in RPBE. So rev-vdW-DF2 missed our pass mark (the same).", "Against 15 barriers of small molecules on Ru, Rh, Ir and NiAl, derived from measurements (three are those of functionals that match molecular beams, one of them RPBE), the mean absolute error was 0.41 eV (46% of the mean size) in rev-vdW-DF2, 0.50 (55%) in r²SCAN+rVV10, 0.35 (39%) in optB88-vdW and 0.16 (18%) in RPBE. On average rev-vdW-DF2 put the 7 from the gas 0.56 eV (77%) too low, the 5 splittings on the surface 0.29 eV (31%) too low and the 3 recombinations 0.28 eV (22%) too high. In rev-vdW-DF2, 29 differences between them of over 0.2 eV (0.87 on average) were 58% off, and 86% had the right sign. So rev-vdW-DF2 missed our pass mark (0.2 eV and 25%, with differences under 50% off and 85% right in sign). RPBE met it. Trends between faces are barely tested. No measured case had a halogen, a precursor or a large ligand, or was on Mo or a silicide.", "Against 9 binding energies of H, O and small molecules on Ru, Rh and Ir, derived from measurements, the mean absolute error was 0.33 eV (29% of the mean size) in rev-vdW-DF2, 0.49 (43%) in r²SCAN+rVV10, 0.33 (29%) in optB88-vdW and 0.29 (25%) in RPBE. In rev-vdW-DF2, all of them were too strong. RPBE's error is mostly that of NH₃ and two alkanes, which it binds too weakly or not at all. In rev-vdW-DF2, 7 differences between them of over 0.2 eV (0.61 on average) were 25% off, and 100% had the right sign. So rev-vdW-DF2 missed our pass mark (0.2 eV and 25%, with differences under 50% off and 85% right in sign). Trends between faces are barely tested. No measured case had a halogen, a precursor or a large ligand, or was on Mo or a compound."], "this_network": {"fragments": 92, "steps": {"with a saddle": 128, "with no saddle on their lowest proposed path": 4, "with an estimated top": 2, "dropped, since a fragment of theirs falls apart by itself": 1}, "layers": 13}, "how_steps_are_given": "Each functional's list is the reaction energy and the barrier (electronic, in eV), and log10 of the rate constant per second at 200, 300 and 400 °C. All are for the bare face, and count from reactants that lie apart, so crowding changes them. A rate is the constant times each reactant's coverage, and a landing's is for one site at its dose's pressure. The bonds and the prefactor are rev-vdW-DF2's, and the prefactor goes with the electronic barrier at 300 °C. The lists of fastest steps rank only scissions, chosen transfers and desorption, and not additions or most other reverse steps, which may be faster.", "cycle": {"simulation": "rev-vdW-DF2's at 400 °C", "outcome": "self-limited growth, off the film's composition, with solid C favoured", "its last cycle's balance for each Pt atom, to two figures, without traces but with side reactions, which an endless supply of gas can make huge": "Pt(MeCp)(CH3)3(g) + 0.093 Si2Cl6(g) + 0.35 H2(g) → 0.031 Pt2Si(s) + 0.15 Pt3Si(s) + 0.47 Pt(s) + 0.19 MeCpH(g) + 0.8 cyclo[C(CH2)CHCHCHCH](g) + 0.54 C2H4(g) + 1.9 CH4(g) + 0.56 HCl(g)", "route": "One closed route along that cycle's net flows, for one unit of Pt. Others run beside it, so its net reaction needn't be the balance. On balance this route takes up no Si2Cl6.", "net": {"reaction": "Pt(MeCp)(CH3)3(g) + H2(g) → Pt(s) + cyclo[C(CH2)CHCHCHCH](g) + 3 CH4(g)", "electronic energy, and free energy at 200, 300 and 400 °C with each gas at 1 bar, in eV": {"rev-vdW-DF2": [-1.94, -3.16, -3.41, -3.65], "r²SCAN+rVV10": [-1.96, -3.17, -3.42, -3.66], "optB88-vdW": [-1.98, -3.19, -3.44, -3.68], "RPBE": [-2.3, -3.52, -3.77, -4.01]}, "agreement": "The functionals agree on the sign at 300 °C, where they differ by up to 0.36 eV, or 10% of its mean size.", "by_other_methods": {"about": "Enthalpy at 298 K, partly from measurement. The gases and the solid's free atoms are in each method, in Gaussians, with rev-vdW-DF2's vibrations. The atoms condense by their elements' measured enthalpies of sublimation (CRC Handbook, 2000), and a compound forms from its elements in rev-vdW-DF2. It has no spin–orbit coupling, whose lowering of a heavy atom would put deposition further downhill. No rate or simulation uses it. Against the tabulated enthalpies of 12 reductions of gaseous halides and oxides by H₂, the mean absolute error was 0.46 eV (20% of the mean size) in ωB97M-V, 0.55 (23%) in ωB97M(2) and 0.35 (15%) in CCSD(T). So ωB97M-V missed our pass mark (0.5 eV and 15%). On the 26 reactions by which the slabs' methods were checked, the mean absolute error was 0.72 eV (21% of the mean size) in ωB97M-V, 0.85 (25%) in ωB97M(2) and 0.32 (9.4%) in CCSD(T). On the 3 that burn ligands, the mean absolute error was 1.68 eV (2.7% of the mean size) in ωB97M-V, 1.68 (2.7%) in ωB97M(2) and 0.32 (2.1%) in CCSD(T) (on the 1 that gave a value). No scored case had Rh or Ir.", "enthalpy_at_25_°C_eV": {"CCSD(T)": -2.04, "ωB97M-V": -2.4, "ωB97M(2)": -1.86}}}, "doses": [{"dose": "Pt(MeCp)(CH3)3", "sum": "Pt(MeCp)(CH3)3(g) → Pt(s) + cyclo[C(CH)CCHCHCH]* + H2(g) + CH4(g) + 2 CH3*", "steps": [{"step": "Pt(MeCp)(CH3)3(g) → Pt(MeCp)(CH3)3*", "rev-vdW-DF2": [-1.02, 0.0, 3.7, 3.6, 3.6], "r²SCAN+rVV10": [-1.26, 0.0, 3.7, 3.6, 3.6], "optB88-vdW": [-1.12, 0.0, 3.7, 3.6, 3.6], "RPBE": [0.07, 0.07, -3.0, -2.7, -2.4]}, {"step": "Pt(MeCp)(CH3)3* → Pt(MeCp)(CH3)2* + CH3*", "rev-vdW-DF2": [-2.87, 0.6, 6.9, 7.9, 8.7], "r²SCAN+rVV10": [-3.25, 0.65, 6.4, 7.6, 8.4], "optB88-vdW": [-2.82, 0.55, 7.5, 8.4, 9.1], "RPBE": [-2.16, 0.7, 5.8, 7.1, 7.9], "bonds_at_the_saddle": "Pt–C 2.33 Å", "log10_prefactor": 13.2}, {"step": "Pt(MeCp)(CH3)2* → Pt(CH3)2* + (MeCp)*", "rev-vdW-DF2": [-0.61, 0.31, 10.0, 10.5, 10.9], "r²SCAN+rVV10": [-0.74, 0.35, 9.6, 10.2, 10.6], "optB88-vdW": [-0.54, 0.33, 9.8, 10.4, 10.8], "RPBE": [-1.12, 0.32, 9.8, 10.4, 10.8], "bonds_at_the_saddle": "Pt–C 2.76 Å", "log10_prefactor": 13.3}, {"step": "(MeCp)* → cyclo[C(CH2)CHCHCHCH]* + H*", "rev-vdW-DF2": [-0.71, 0.9, 4.9, 6.5, 7.5], "r²SCAN+rVV10": [-0.91, 0.95, 4.4, 6.0, 7.2], "optB88-vdW": [-0.75, 0.8, 6.0, 7.3, 8.3], "RPBE": [-0.6, 0.88, 5.1, 6.6, 7.6], "bonds_at_the_saddle": "C–H 1.79 Å", "log10_prefactor": 14.3}, {"step": "cyclo[C(CH2)CHCHCHCH]* → cyclo[C(CH2)CCHCHCH]* + H*", "note": "Its top isn't a converged saddle, but is held where a learned potential's was.", "rev-vdW-DF2": [0.45, 1.58, -1.6, 1.1, 3.0], "r²SCAN+rVV10": [0.41, 1.71, -2.9, 0.0, 2.0], "optB88-vdW": [0.43, 1.59, -1.7, 1.0, 2.9], "RPBE": [0.33, 1.34, 1.0, 3.2, 4.8], "log10_prefactor": 15.0}, {"step": "cyclo[C(CH2)CCHCHCH]* → cyclo[C(CH)CCHCHCH]* + H*", "rev-vdW-DF2": [-0.11, 1.32, 0.6, 2.8, 4.4], "r²SCAN+rVV10": [-0.25, 1.38, -0.1, 2.3, 3.9], "optB88-vdW": [-0.16, 1.34, 0.3, 2.6, 4.2], "RPBE": [-0.44, 1.12, 2.7, 4.5, 5.8], "bonds_at_the_saddle": "C–H 1.53 Å", "log10_prefactor": 14.4}, {"step": "Pt(CH3)2* → Pt(CH3)* + CH3*", "rev-vdW-DF2": [-0.85, 0.0, 12.8, 12.8, 12.8], "r²SCAN+rVV10": [-0.98, 0.0, 13.0, 13.1, 13.1], "optB88-vdW": [-0.86, 0.0, 13.0, 13.1, 13.0], "RPBE": [-0.94, 0.0, 13.0, 13.0, 13.0], "bonds_at_the_saddle": "Pt–C 3.02 Å", "log10_prefactor": 12.8}, {"step": "Pt(CH3)* + H* → Pt* + CH4*", "note": "Its top is the highest of several saddles.", "rev-vdW-DF2": [0.54, 0.85, 4.6, 6.2, 7.3], "r²SCAN+rVV10": [0.78, 0.94, 3.7, 5.4, 6.7], "optB88-vdW": [0.5, 0.91, 3.9, 5.6, 6.8], "RPBE": [0.73, 0.9, 4.1, 5.8, 7.0], "bonds_at_the_saddle": "Pt–C 2.18 Å, C–H 1.55 Å", "log10_prefactor": 13.7}, {"step": "CH4* → CH4(g)", "rev-vdW-DF2": [0.14, 0.14, 11.6, 11.6, 11.6], "r²SCAN+rVV10": [0.15, 0.15, 11.4, 11.5, 11.5], "optB88-vdW": [0.19, 0.19, 11.1, 11.2, 11.3], "RPBE": [-0.07, 0.0, 13.0, 13.1, 13.1], "log10_prefactor": 12.9}, {"step": "2 H* → H2*", "rev-vdW-DF2": [1.23, 1.66, -3.5, -0.6, 1.4], "r²SCAN+rVV10": [1.59, 1.9, -6.1, -2.7, -0.3], "optB88-vdW": [1.2, 1.7, -4.0, -1.0, 1.1], "RPBE": [1.2, 1.7, -3.9, -0.9, 1.2], "bonds_at_the_saddle": "H–H 0.98 Å", "log10_prefactor": 14.0}, {"step": "H2* → H2(g)", "rev-vdW-DF2": [0.05, 0.05, 11.8, 11.7, 11.6], "r²SCAN+rVV10": [0.05, 0.05, 11.8, 11.8, 11.7], "optB88-vdW": [0.07, 0.07, 11.6, 11.5, 11.5], "RPBE": [-0.01, 0.0, 12.4, 12.3, 12.1], "log10_prefactor": 12.2}, {"step": "Pt* → Pt(s)", "reaction_energy_eV": {"rev-vdW-DF2": -0.51, "r²SCAN+rVV10": -0.51, "optB88-vdW": -0.49, "RPBE": -0.42}}]}, {"dose": "H2", "sum": "cyclo[C(CH)CCHCHCH]* + 2 H2(g) + 2 CH3* → cyclo[C(CH2)CHCHCHCH](g) + 2 CH4(g)", "steps": [{"step": "H2(g) → H2*", "times": "2", "rev-vdW-DF2": [-0.05, 0.0, 5.8, 5.7, 5.7], "r²SCAN+rVV10": [-0.05, 0.0, 5.8, 5.7, 5.7], "optB88-vdW": [-0.07, 0.0, 5.8, 5.7, 5.7], "RPBE": [0.01, 0.01, 5.8, 5.7, 5.7]}, {"step": "H2* → 2 H*", "times": "2", "rev-vdW-DF2": [-1.23, 0.43, 6.1, 6.7, 7.1], "r²SCAN+rVV10": [-1.59, 0.31, 7.4, 7.8, 8.0], "optB88-vdW": [-1.2, 0.5, 5.3, 6.1, 6.6], "RPBE": [-1.2, 0.5, 5.4, 6.1, 6.6], "bonds_at_the_saddle": "H–H 0.98 Å", "log10_prefactor": 10.5}, {"step": "cyclo[C(CH)CCHCHCH]* + H* → cyclo[C(CH2)CCHCHCH]*", "rev-vdW-DF2": [0.11, 1.43, -1.5, 1.0, 2.8], "r²SCAN+rVV10": [0.25, 1.63, -3.6, -0.7, 1.3], "optB88-vdW": [0.16, 1.51, -2.3, 0.4, 2.3], "RPBE": [0.44, 1.56, -2.9, -0.1, 1.9], "bonds_at_the_saddle": "C–H 1.53 Å", "log10_prefactor": 13.6}, {"step": "cyclo[C(CH2)CCHCHCH]* + H* → cyclo[C(CH2)CHCHCHCH]*", "note": "Its top isn't a converged saddle, but is held where a learned potential's was.", "rev-vdW-DF2": [-0.45, 1.13, 1.6, 3.6, 5.0], "r²SCAN+rVV10": [-0.41, 1.3, -0.2, 2.1, 3.7], "optB88-vdW": [-0.43, 1.16, 1.2, 3.3, 4.7], "RPBE": [-0.33, 1.02, 2.8, 4.6, 5.8], "log10_prefactor": 13.5}, {"step": "cyclo[C(CH2)CHCHCHCH]* → cyclo[C(CH2)CHCHCHCH](g)", "rev-vdW-DF2": [2.81, 2.81, -10.8, -5.7, -2.2], "r²SCAN+rVV10": [3.29, 3.29, -15.8, -9.9, -5.7], "optB88-vdW": [2.76, 2.76, -10.3, -5.3, -1.8], "RPBE": [1.64, 1.64, 1.7, 4.6, 6.6], "log10_prefactor": 19.0}, {"step": "Pt(CH3)* + H* → Pt* + CH4*", "times": "2", "values": "as above"}, {"step": "Pt* + CH3* → Pt(CH3)*", "times": "2", "rev-vdW-DF2": [0.53, 0.89, 3.2, 4.8, 6.0], "r²SCAN+rVV10": [0.62, 0.94, 2.7, 4.4, 5.6], "optB88-vdW": [0.53, 0.85, 3.6, 5.2, 6.3], "RPBE": [0.22, 0.68, 5.5, 6.7, 7.6], "bonds_at_the_saddle": "Pt–C 2.85 Å", "log10_prefactor": 12.7}, {"step": "CH4* → CH4(g)", "times": "2", "values": "as above"}]}]}, "competing_reactions": {"fastest_steps_of_each_reactant_and_ligand": {"Pt(MeCp)(CH3)3*": [{"step": "Pt(MeCp)(CH3)3* → Pt(MeCp)(CH3)3(g)", "rev-vdW-DF2": [1.02, 1.02, 8.1, 9.8, 11.0], "r²SCAN+rVV10": [1.26, 1.26, 5.5, 7.7, 9.2], "optB88-vdW": [1.12, 1.12, 7.0, 8.9, 10.2], "RPBE": [-0.07, 0.0, 13.0, 13.1, 13.1], "log10_prefactor": 18.7}, {"step": "Pt(MeCp)(CH3)3* → Pt(MeCp)(CH3)2* + CH3*", "values": "as above"}, {"step": "Pt(MeCp)(CH3)3* → Pt(cyclo[C(CH2)CHCHCHCH])(CH3)3* + H*", "rev-vdW-DF2": [-0.86, 0.85, 5.3, 6.6, 7.5], "r²SCAN+rVV10": [-1.14, 0.82, 5.6, 6.8, 7.7], "optB88-vdW": [-0.8, 0.86, 5.2, 6.5, 7.5], "RPBE": [-0.75, 0.85, 5.3, 6.6, 7.5], "bonds_at_the_saddle": "C–H 1.60 Å", "log10_prefactor": 14.1}], "Si2Cl6*": [{"step": "Si2Cl6* → Si2Cl6(g)", "rev-vdW-DF2": [0.51, 0.51, 12.1, 12.9, 13.1], "r²SCAN+rVV10": [0.57, 0.57, 11.5, 12.3, 12.9], "optB88-vdW": [0.67, 0.67, 10.4, 11.4, 12.1], "RPBE": [-0.34, 0.0, 13.0, 13.1, 13.1], "log10_prefactor": 17.3}, {"step": "Si2Cl6* → SiCl2SiCl3* + Cl*", "rev-vdW-DF2": [-1.53, 0.41, 8.0, 8.7, 9.3], "r²SCAN+rVV10": [-1.79, 0.38, 8.3, 9.0, 9.5], "optB88-vdW": [-1.5, 0.46, 7.5, 8.3, 8.9], "RPBE": [-1.31, 0.84, 3.4, 4.9, 6.0], "bonds_at_the_saddle": "Si–Cl 2.21 Å", "log10_prefactor": 12.3}, {"step": "Si2Cl6* → 2 SiCl3*", "note": "Its top is the highest of several saddles.", "rev-vdW-DF2": [-1.73, 0.45, 7.7, 8.5, 9.1], "r²SCAN+rVV10": [-2.02, 0.43, 8.0, 8.7, 9.3], "optB88-vdW": [-1.68, 0.51, 7.0, 8.0, 8.6], "RPBE": [-1.48, 0.94, 2.5, 4.2, 5.4], "bonds_at_the_saddle": "Si–Si 2.40 Å", "log10_prefactor": 12.5}], "H2*": [{"step": "H2* → H2(g)", "values": "as above"}, {"step": "H2* → 2 H*", "values": "as above"}], "CH3*": [{"step": "CH3* → CH2* + H*", "rev-vdW-DF2": [0.87, 1.88, -6.5, -3.2, -0.9], "r²SCAN+rVV10": [0.83, 2.0, -7.8, -4.3, -1.8], "optB88-vdW": [0.9, 1.95, -7.2, -3.8, -1.4], "RPBE": [1.0, 2.07, -8.6, -4.9, -2.3], "bonds_at_the_saddle": "C–H 1.79 Å", "log10_prefactor": 13.3}, {"step": "CH3* → CH3(g)", "rev-vdW-DF2": [3.03, 3.03, -14.7, -9.3, -5.6], "r²SCAN+rVV10": [3.08, 3.08, -15.2, -9.8, -6.0], "optB88-vdW": [2.99, 2.99, -14.3, -9.0, -5.3], "RPBE": [2.65, 2.65, -10.7, -6.0, -2.8], "log10_prefactor": 17.3}], "(MeCp)*": [{"step": "(MeCp)* → cyclo[C(CH2)CHCHCHCH]* + H*", "values": "as above"}]}, "the_precursor_alone": {"about": "One dose and purge of the precursor on the clean face at 400 °C, in rev-vdW-DF2's simulation.", "gases_given_off_less_taken_up_per_nm2": {"H2(g)": 1.8, "Pt(MeCp)(CH3)3(g)": -1.1, "C2H4(g)": 0.32, "cyclo[C(CH2)CHCHCHCH](g)": 0.027}, "left_on_each_nm2": {"CH3*": 2.5, "cyclo[C(CH)CCHCHCH]*": 1.0, "H*": 0.15}, "one_of_its_routes": "5 PtSi(s) + Pt(MeCp)(CH3)3(g) → Pt6Si5(s) + cyclo[C(CH)CCHCHCH]* + 3/2 H2(g) + 3 CH3*", "steps": [{"step": "Pt(MeCp)(CH3)3(g) → Pt(MeCp)(CH3)3*", "values": "as above"}, {"step": "Pt(MeCp)(CH3)3* → Pt(MeCp)(CH3)2* + CH3*", "values": "as above"}, {"step": "Pt(MeCp)(CH3)2* → Pt(CH3)2* + (MeCp)*", "values": "as above"}, {"step": "(MeCp)* → cyclo[C(CH2)CHCHCHCH]* + H*", "values": "as above"}, {"step": "cyclo[C(CH2)CHCHCHCH]* → cyclo[C(CH2)CCHCHCH]* + H*", "values": "as above"}, {"step": "cyclo[C(CH2)CCHCHCH]* → cyclo[C(CH)CCHCHCH]* + H*", "values": "as above"}, {"step": "Pt(CH3)2* → Pt(CH3)* + CH3*", "values": "as above"}, {"step": "Pt(CH3)* → Pt* + CH3*", "rev-vdW-DF2": [-0.53, 0.36, 8.0, 8.7, 9.1], "r²SCAN+rVV10": [-0.62, 0.33, 8.4, 9.0, 9.4], "optB88-vdW": [-0.53, 0.32, 8.4, 9.0, 9.4], "RPBE": [-0.22, 0.46, 7.0, 7.8, 8.4], "bonds_at_the_saddle": "Pt–C 2.85 Å", "log10_prefactor": 11.8}, {"step": "2 H* → H2*", "times": "3/2", "values": "as above"}, {"step": "H2* → H2(g)", "times": "3/2", "values": "as above"}, {"step": "Pt* → Pt(s)", "values": "as above"}, {"step": "6 PtSi(s) → Pt6Si5(s) + Si*", "reaction_energy_eV": {"rev-vdW-DF2": 0.8, "r²SCAN+rVV10": 0.7, "optB88-vdW": 0.73, "RPBE": 0.7}}, {"step": "Pt(s) + Si* → PtSi(s)", "reaction_energy_eV": {"rev-vdW-DF2": -1.54, "r²SCAN+rVV10": -1.6, "optB88-vdW": -1.52, "RPBE": -1.53}}]}, "by_thermodynamics": {"about": "Each reactant's most favourable overall reaction by itself or with the film, whatever its rate, among the calculated solids and this network's gases, by rev-vdW-DF2's free energy at 300 °C.", "Pt(MeCp)(CH3)3": {"reaction": "PtSi(s) + Pt(MeCp)(CH3)3(g) → Pt2Si(s) + 5 C(s) + 4 CH4(g)", "electronic energy, and free energy at 200, 300 and 400 °C with each gas at 1 bar, in eV": {"rev-vdW-DF2": [-5.59, -7.23, -7.54, -7.83], "r²SCAN+rVV10": [-5.88, -7.52, -7.82, -8.11], "optB88-vdW": [-5.68, -7.32, -7.62, -7.92], "RPBE": [-5.17, -6.81, -7.12, -7.41]}, "agreement": "The functionals agree on the sign at 300 °C, where they differ by up to 0.70 eV, or 9% of its mean size."}, "Si2Cl6": {"reaction": "Si2Cl6(g) → 1/2 Si(s) + 3/2 SiCl4(g)", "electronic energy, and free energy at 200, 300 and 400 °C with each gas at 1 bar, in eV": {"rev-vdW-DF2": [-0.11, -0.37, -0.41, -0.46], "r²SCAN+rVV10": [-0.16, -0.42, -0.46, -0.51], "optB88-vdW": [-0.07, -0.33, -0.38, -0.42], "RPBE": [-0.11, -0.38, -0.42, -0.47]}, "agreement": "The functionals agree on the sign at 300 °C, where they differ by up to 0.08 eV, or 19% of its mean size."}, "H2": "none"}, "decomposition_in_the_gas": {"method": "Single points in Gaussian bases in our DFT code, on PBE0-D3(BJ) structures, for the single steps that a search with the learned potential OrbMol-v2 found likeliest. Saddles have transition-state theory's rates, and bonds that break without one a ceiling, from rejoining at every collision. The rates are for 10 Pa of the vapour in 100 Pa of N2, and are forward ones alone, so less is lost where the products rejoin. Surfaces, chains and routes of several steps aren't counted, and can be far faster. Against 5 measured rates of silanes' and aluminium alkyls' eliminations at high pressure, the rates were off by a mean factor of 18.1 in ωB97M-V, 19.8 in PBE0-D3(BJ) and 86.0 in r²SCAN-D4. As free-energy barriers, in ωB97M-V, 8 differences between them of over 0.2 eV (0.68 on average) were 29% off, and 100% had the right sign. So ωB97M-V missed our pass mark (tenfold, with differences under 50% off and 85% right in sign). No transition metal's rate was checked, nor the slowing at low pressure. These rates aren't in the simulation.", "Pt(MeCp)(CH3)3": {"fastest_at_400_°C": "Pt(MeCp)(CH3)3 → Pt(MeCp)(CH3)2 + CH3", "doubts": ["The total lacks Pt(MeCp)(CH3)3 → Pt(MeCp)(CH2)(CH3) + CH4, which has no rate but may be faster."], "log10 of a ceiling on the calculated channels' forward rate per second at 200, 300 and 400 °C": {"ωB97M-V": [-5.0, -0.8, 2.1], "PBE0-D3(BJ)": [-4.4, -0.4, 2.5], "r²SCAN-D4": [-3.2, 0.7, 3.4], "ωB97M(2)": [-6.5, -2.1, 1.0], "CCSD(T)": [-6.0, -1.7, 1.4]}}, "Si2Cl6": {"fastest_at_400_°C": "Si2Cl6 → SiCl4 + SiCl2", "log10 of the calculated channels' forward rate per second at 200, 300 and 400 °C": {"ωB97M-V": [-7.2, -3.5, -1.0], "PBE0-D3(BJ)": [-7.7, -3.9, -1.3], "r²SCAN-D4": [-7.7, -4.0, -1.3], "ωB97M(2)": [-8.3, -4.4, -1.7], "CCSD(T)": [-8.8, -4.8, -2.1]}}, "H2": {"fastest_at_400_°C": "H2 → 2 H", "log10 of a ceiling on the calculated channels' forward rate per second at 200, 300 and 400 °C": {"ωB97M-V": [-39.8, -31.6, -25.8], "PBE0-D3(BJ)": [-38.0, -30.1, -24.5], "r²SCAN-D4": [-39.4, -31.3, -25.6], "ωB97M(2)": [-39.8, -31.6, -25.8], "CCSD(T)": [-40.2, -31.9, -26.1]}}}}, "simulated_growth": {"about": "Simulated every 25 °C. Growth is the metal's atoms a nm² in the last cycle, and counts from 0.15. It's unlimited, as in chemical vapour deposition, if it's over 30 or if a dose of the precursor by itself still deposits over a quarter as much after 200 to 1,900 s of it, on the shared steps, which lack any traps or routes that this cycle's add. That deposit may then still be changing, by tenfold or more. What one reactant deposits otherwise is named at about that share, and etching is a net loss of the metal. Such rates assume an endless supply of gas. Self-limited growth needn't be saturated, since the cycle may clear the residues that stop a reactant by itself. A window is where growth is self-limited, the metal's share of the deposit is within 9 at.% of the film's, the precursor doesn't go on depositing with its residues, and no foreign solid is named. One is named only if it's favoured at the end of every dose (in unlimited growth, of the precursor's), among the elements and the incomplete set of compounds, nearly all binary, that were calculated. The face also has to hold over one atom a nm² of each of its foreign elements, even if only in whole ligands, so a solid may be favoured within a window too. Of several, the one that gains most for each of its atoms is named, though another may be more stable. All four functionals put every checked deposition from a halide, a carbonyl or RuO4 too far uphill, by about half of its enthalpy's mean size, so a lack of growth, or etching, may be false even where they agree.", "doubt": "Any metal from the precursor by itself grows at this compound face's rates, though it would soon cover the face, so such growth may be false. The precursor's carbon has no sink in the model's main runs, so any that stays shuts the face, and limits the growth by assumption. A lack of deposition by the precursor alone, or a window's upper end, is therefore no sign that it's stable. In the other limit, if its carbon can also become graphite with no barrier, which may be too easy, the precursor alone still stops up to 650 °C in rev-vdW-DF2. Other residues, or fragments that don't reach bare C, can still shut the face, so that is no sign of stability either. At 375 °C in rev-vdW-DF2; 375 °C in optB88-vdW, where no growth is given, Pt starts to deposit within 200 more cycles, though perhaps not as the pure film. A functional was run so long at one temperature at most, so growth may start late at others too. Near or below the simulated amounts of Pt*, DFT's layers rebuild the face or react, so their saturation is unsure, and a real face may go on reacting.", "rev-vdW-DF2": {"outcomes": {"50 to 200 °C": "no growth of PtSi", "225 to 375 °C": "no growth of PtSi, with solid C favoured", "400 to 475 °C": "self-limited growth, off the film's composition, with solid C favoured", "525 to 650 °C": "self-limited growth, off the film's composition"}, "°C": [100, 150, 200, 250, 300, 350, 400], "Pt in a cycle": [0, 0, 0, 0, 0, 0.071, 0.48], "Si in a cycle": [0, 0, 0, 0, 0, 0.011, 0.088], "Pt from the precursor alone, with no sink for its carbon": [0, 0, 0, 0, 0, 0.014], "Pt from the precursor alone, if its residues can form solids, and its carbon graphite, with no barrier": [0, 0, 0, 0, 0, 0.014], "still_changing_in_the_last_cycle": "400 to 425 °C", "earlier_cycles_that_did_grow_where_the_last_doesn't,_if_ten_or_more": {"375 °C": 43}, "C left in broken ligands by its first dose": [6.1, 6.1, 6.1, 6.1, 6.0, 5.9, 6.2], "at_375_°C_where_the_cycles_give_no_growth": {"left_on_each_nm2": {"Pt*": 9.7, "cyclo[C(CH)CCHCHCH]*": 1.5, "CH3*": 0.86}, "Pt in a cycle, as the mean of the last 20 of 200 more": 0.27, "most_limiting_step": "cyclo[C(CH2)CHCHCHCH]* → cyclo[C(CH2)CHCHCHCH](g), in the dose and purge of H2. Its barrier on the bare face is 2.81 eV. Made ten times faster both ways, it raises the growth a few cycles later from 0.067 to 0.6, the most of 32 tried that pile up no residue. Over the last 20 of 200 more cycles the mean growth is 0.64 with that haste, and 0.27 without."}}, "r²SCAN+rVV10": {"outcomes": {"50 to 225 °C": "no growth of PtSi", "250 to 475 °C": "no growth of PtSi, with solid C favoured", "500 to 550 °C": "self-limited growth, off the film's composition, with solid C favoured", "575 to 650 °C": "self-limited growth, with solid C favoured"}, "°C": [100, 150, 200, 250, 300, 350, 400], "Pt in a cycle": [0, 0, 0, 0, 0, 0.0056, 0.026], "Si in a cycle": [0, 0, 0, 0, 0, 0.0053, 0], "Pt from the precursor alone, with no sink for its carbon": [0, 0, 0, 0, 0, 0, 0.011], "Pt from the precursor alone, if its residues can form solids, and its carbon graphite, with no barrier": [0, 0, 0, 0, 0, 0, 0.011], "still_changing_in_the_last_cycle": "450 °C", "C left in broken ligands by its first dose": [6.1, 6.1, 6.1, 6.1, 6.1, 6.1, 6.2], "at_400_°C_where_the_cycles_give_no_growth": {"left_on_each_nm2": {"Cl*": 5.1, "H*": 2.0, "cyclo[C(CH)CCHCHCH]*": 1.8, "CH3*": 1.1}, "most_limiting_step": "None was confirmed. Making MeCpH* → MeCpH(g) ten times faster both ways raises the growth a few cycles later from 0.026 to 0.058, the most of 20 tried that pile up no residue, but that gain fades. Over the last 20 of 200 more cycles the mean growth is 0.0079 with that haste, and 0.025 without. No other step was followed so long."}}, "optB88-vdW": {"°C": [100, 150, 200, 250, 300, 350, 400], "Pt in a cycle": [0, 0, 0, 0, 0, 0.04], "Si in a cycle": [0, 0, 0, 0, 0, 0.0066, 0.045], "Pt from the precursor alone, with no sink for its carbon": [0, 0, 0, 0, 0], "Pt from the precursor alone, if its residues can form solids, and its carbon graphite, with no barrier": [0, 0, 0, 0, 0], "still_changing_in_the_last_cycle": "400 °C", "earlier_cycles_that_did_grow_where_the_last_doesn't,_if_ten_or_more": {"375 °C": 44}, "C left in broken ligands by its first dose": [6.1, 6.1, 6.1, 6.0, 5.8], "at_375_°C_where_the_cycles_give_no_growth": {"Pt in a cycle, as the mean of the last 20 of 200 more": 0.29, "most_limiting_step": "None was confirmed. Making Cl* + H* → HCl* ten times faster both ways raises the growth a few cycles later from 0.034 to 0.24, the most of 4 tried that pile up no residue, but that gain fades. Over the last 20 of 200 more cycles the mean growth is 0.24 with that haste, and 0.29 without. No other step was followed so long."}}, "RPBE": {"outcomes": {"50 to 650 °C": "no growth of PtSi"}, "°C": [100, 150, 200, 250, 300, 350, 400], "Pt in a cycle": [0, 0, 0, 0, 0, 0, 0], "Si in a cycle": [0, 0, 0, 0, 0, 0, 0], "Pt from the precursor alone, with no sink for its carbon": [0, 0, 0, 0, 0, 0, 0], "Pt from the precursor alone, if its residues can form solids, and its carbon graphite, with no barrier": [0, 0, 0, 0, 0, 0, 0], "C left in broken ligands by its first dose": [0, 0, 0, 0, 0, 0, 0], "at_400_°C_where_the_cycles_give_no_growth": {"left_on_each_nm2": {"Si*": 0.11, "H*": 0.1}, "most_limiting_step": "Pt(MeCp)(CH3)3* → Pt(MeCp)(CH3)2* + CH3*, in the dose and purge of Pt(MeCp)(CH3)3. Its barrier on the bare face is 0.70 eV. Made ten times faster both ways, it raises the growth a few cycles later from 1.1e-06 to 8.2e-06, the most of 18 tried that pile up no residue. Over the last 20 of 200 more cycles the mean growth is 8.2e-06 with that haste, and 1.1e-06 without."}}, "rev-vdW-DF2, if a metal atom can join or leave the film with one halogen, as at a kink": {"50 to 200 °C": "no growth of PtSi", "225 to 375 °C": "no growth of PtSi, with solid C favoured", "400 to 475 °C": "self-limited growth, off the film's composition, with solid C favoured", "525 to 650 °C": "self-limited growth, off the film's composition"}}, "one_simulated_cycle": {"about": "Cycle 100 of rev-vdW-DF2's simulation at 400 °C, on each nm². Only the largest amounts are given.", "doses": [{"dose": "Pt(MeCp)(CH3)3", "gases_given_off_less_taken_up": {"H2(g)": 0.72, "Pt(MeCp)(CH3)3(g)": -0.48, "CH4(g)": 0.21, "C2H4(g)": 0.13, "cyclo[C(CH2)CHCHCHCH](g)": 0.031}, "left_after_its_purge": {"Pt*": 13, "Cl*": 4.8, "cyclo[C(CH)CCHCHCH]*": 1.8, "CH3*": 0.96, "cyclo[C(CH)CCCHCH]*": 0.095, "H*": 0.092}, "change_in_solids": {"Pt(s)": 0.46}}, {"dose": "Si2Cl6", "gases_given_off_less_taken_up": {"H2(g)": 0.14, "C2H4(g)": 0.13, "CH4(g)": 0.1, "Si2Cl6(g)": -0.044, "HCl(g)": 0.0087}, "left_after_its_purge": {"Pt*": 13, "Cl*": 5.1, "cyclo[C(CH)CCHCHCH]*": 1.7, "CH3*": 0.58, "cyclo[C(CH)CCCHCH]*": 0.16, "CHCHCH*": 0.093}, "change_in_solids": {"Pt(s)": -0.18, "Pt2Si(s)": 0.084}}, {"dose": "H2", "gases_given_off_less_taken_up": {"H2(g)": -1.0, "CH4(g)": 0.58, "cyclo[C(CH2)CHCHCHCH](g)": 0.35, "HCl(g)": 0.25, "MeCpH(g)": 0.092, "CH3CCH(g)": 0.0055}, "left_after_its_purge": {"Pt*": 13, "Cl*": 4.8, "cyclo[C(CH)CCHCHCH]*": 1.4, "CHCHCH*": 0.086, "H*": 0.084, "cyclo[C(CH)CCCHCH]*": 0.064}, "change_in_solids": {"Pt(s)": -0.056, "Pt3Si(s)": 0.056, "Pt2Si(s)": -0.056}}]}, "simulated_window_up_to_400_°C": {"rev-vdW-DF2": "none", "r²SCAN+rVV10": "none", "optB88-vdW": "none", "RPBE": "none", "agreement": "No functional has one.", "rev-vdW-DF2, if every adsorbate crowds every other": "none", "rev-vdW-DF2, if a metal atom can join or leave the film with one halogen, as at a kink": "none", "self-limited growth, without the window's other conditions": {"rev-vdW-DF2": "400 °C", "r²SCAN+rVV10": "none", "optB88-vdW": "400 °C", "RPBE": "none"}}}